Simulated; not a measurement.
{"step": "CHC* → C2* + H*", "face": "Rh(111)", "about": "Part of a network of reactions for the thermal atomic layer deposition of Rh on itself. The slab was cut from the crystal at rev-vdW-DF2's lattice (a = 3.811 Å), and is 6.6 Å thick, with its lowest 50% of atoms held. In rev-vdW-DF2's tests of this slab with Cl, CO and an adatom, a finer k-mesh than the energies' moved an energy of adsorption by up to 0.01 eV (0.6%), a wider cell (where the site was the same) by 0.04 eV (2.1%), and more held layers by 0.06 eV (3.0%), where the percentages are of those energies' mean size. The clean slab has no moment in rev-vdW-DF2, but r²SCAN+rVV10 has a magnetic state that is 3 meV an atom lower, which isn't used.", "method": "Plane-wave PAW DFT in our DFT code. rev-vdW-DF2 made the structures and vibrations, from starts that learned potentials proposed, and r²SCAN+rVV10, optB88-vdW and RPBE are single points on those structures. optB88-vdW is close kin to rev-vdW-DF2, so their agreement shows little, and RPBE has no dispersion, so it binds large fragments too weakly. A star marks what is adsorbed. Each fragment is alone in its cell on a clean face, where a film that grows is crowded and rough. Energies are electronic, with no zero-point energy unless they say so. The slab is Rh64, with its lowest 32 atoms held, in a cell of 1.01 nm² by 22.5 Å, with a dipole correction. Its k-mesh is 2×2 shifted for structures and 3×3 shifted for energies, which are extrapolated from a Gaussian smearing of 0.2 eV. Each energy had a search for lower electronic states. rev-vdW-DF2's also tested for a magnet, and the other methods have spin only where it found one. Wavenumbers are with the slab held still, so by the reduced mass the stretch of a bond to one of its atoms is too low, by up to about half where that atom is much the lighter. Reactants and products are each at their lowest found, and apart, from runs that aren't among those timed here. Atoms count as bonded within 1.22 times the sum of their covalent radii plus 0.1 Å, and hollows of different stacking aren't told apart.", "search": "The learned potential PET-MAD began 18 scans and 40 guesses with the bonds half made, and refined the lowest, which it also tried at 24 other places. Another learned potential climbed from 32 copies of the lowest tops. DFT tried 2 of the lowest paths, and a lower one may exist. Moves between sites and conformers are taken to be faster than the step. One calculator jumped between all these structures, which is the likely cause of any warning on its trajectory's energy.", "known_errors": ["Against 15 barriers of small molecules on Ru, Rh, Ir and NiAl, derived from measurements (three are those of functionals that match molecular beams, one of them RPBE), the mean absolute error was 0.41 eV (46% of the mean size) in rev-vdW-DF2, 0.50 (55%) in r²SCAN+rVV10, 0.35 (39%) in optB88-vdW and 0.16 (18%) in RPBE. On average rev-vdW-DF2 put the 7 from the gas 0.56 eV (77%) too low, the 5 splittings on the surface 0.29 eV (31%) too low and the 3 recombinations 0.28 eV (22%) too high. In rev-vdW-DF2, 29 differences between them of over 0.2 eV (0.87 on average) were 58% off, and 86% had the right sign. So rev-vdW-DF2 missed our pass mark (0.2 eV and 25%, with differences under 50% off and 85% right in sign). RPBE met it. Trends between faces are barely tested. No measured case had a halogen, a precursor or a large ligand, or was on Mo or a silicide.", "A random 162 steps were searched again on PET-MAD alone, about three times as hard and from another seed. In rev-vdW-DF2 its top was over 0.1 eV lower (about 14% of a typical barrier) in 24, and that much higher in 11. Only 10 of the lower ones were converged saddles that lead to the products, and those were at most 0.5 eV lower.", "As a test of the program alone, VASP made r²SCAN+rVV10 single points on the same structures for 1099 steps of smaller fragments without spin. Its barriers differed from our DFT code's by a mean 0.004 eV (0.6% of their mean size), and by at most 0.03."], "outcome": "The top is a saddle that was converged on DFT's forces, with a negative curvature along its mode. DFT relaxations from its two sides gave the structures before and after it. Those could stop at 0.05 eV/Å, so either may be a shelf and no true minimum.", "top_above_the_reactants_eV": {"rev-vdW-DF2": 1.32, "r²SCAN+rVV10": 1.31, "optB88-vdW": 1.36, "RPBE": 1.35, "range": "0.05 eV, 4% of their mean size (0.05 eV without RPBE)"}, "reaction_energy_eV": {"rev-vdW-DF2": 0.56, "r²SCAN+rVV10": 0.49, "optB88-vdW": 0.6, "RPBE": 0.59, "range": "0.11 eV, 20% of their mean size (0.11 eV without RPBE)", "signs": "agree"}, "rates": {"about": "By transition-state theory, at kT/h over the highest in free energy of the top and the two sides, with no tunnelling, diffusion or count of equivalent paths. Where two fragments meet, a constant is per site, and is to be multiplied by both coverages. The adsorbate's atoms vibrate harmonically on a rigid slab, with imaginary modes and those under 50 cm⁻¹ raised to that, which understates the entropy of what is loosely bound.", "°C": [200, 300, 400], "forward": {"rev-vdW-DF2_zero_point_change_to_the_top_eV": -0.15, "rev-vdW-DF2_prefactor_over_the_top_at_300_°C_per_s": "1.4e+13", "log10_rate_constant_per_s": {"rev-vdW-DF2": [0.6, 2.9, 4.5], "r²SCAN+rVV10": [0.7, 2.9, 4.5], "optB88-vdW": [0.2, 2.6, 4.2], "RPBE": [0.3, 2.6, 4.2], "range": [0.5, 0.3, 0.3], "range_without_RPBE": [0.5, 0.3, 0.3]}}, "backward": {"rev-vdW-DF2_zero_point_change_to_the_top_eV": -0.03, "rev-vdW-DF2_prefactor_over_the_top_at_300_°C_per_s": "1.9e+13", "log10_rate_constant_per_s": {"rev-vdW-DF2": [5.5, 6.9, 7.9], "r²SCAN+rVV10": [4.8, 6.4, 7.5], "optB88-vdW": [5.5, 6.9, 7.9], "RPBE": [5.5, 6.9, 7.9], "range": [0.7, 0.5, 0.4], "range_without_RPBE": [0.7, 0.5, 0.4]}}}, "in_rev-vdW-DF2": {"apart": {"CHC*": "C to 3 Rh (×2)", "C2*": "C to 3 Rh (×2)", "H*": "H to 3 Rh"}, "along_the_path": {"before": {"eV_against_the_top_on_the_structures_mesh": -1.33, "parting_C2–H3_Å": 1.09, "bonded": "C to 3 Rh (×2)"}, "top": {"eV_against_the_top_on_the_structures_mesh": 0.0, "parting_C2–H3_Å": 1.63, "bonded": "C to 3 Rh (×2); H to 1 Rh"}, "after": {"eV_against_the_top_on_the_structures_mesh": -0.76, "parting_C2–H3_Å": 3.29, "bonded": "C to 3 Rh (×2); H to 3 Rh"}}, "at_the_top": {"bonds_to_the_slab_Å": {"C1–Rh(s)": [2.0, 2.09, 2.09], "C2–Rh(s)": [1.96, 2.07, 2.07], "H3–Rh(s)": [1.64]}, "own_bonds_Å": {"C1–C2": 1.38}, "bader_charge_e": -0.59, "bader_charges_e": {"C1": -0.3, "C2": -0.35, "H3": 0.05}, "work_function_eV": {"clean": 5.43, "with_it": 5.41}, "d_band_centre_of_the_bonded_atoms_when_clean_eV": -1.77, "largest_move_of_a_slab_atom_Å": 0.28, "wavenumbers_cm-1": "947i 214 299 373 380 423 484 1255 1767", "structure_Å": "C1 0.00 0.00 1.33; C2 -0.01 -1.38 1.28; H3 0.01 -2.88 1.91; Rh(s) -1.49 -0.66 0.02; Rh(s) 1.48 -0.68 0.02; Rh(s) -0.01 1.64 0.18; Rh(s) 0.00 -3.06 0.28"}}, "run_times": ["a search for a fragment's poses with the learned potential PET-MAD (67 atoms): 129 s on 16 vCPUs (AMD EPYC).", "a search for a step's saddles with the learned potential PET-MAD (67 atoms): 486 s on 16 vCPUs (AMD EPYC).", "rev-vdW-DF2 search for a saddle and its ends in our DFT code, with the learned potential PET-MAD choosing the steps (67 atoms): 438 s on 16 vCPUs (AMD EPYC).", "rev-vdW-DF2 relaxation of a slab in our DFT code (64 atoms): 27 s on 16 vCPUs (AMD EPYC).", "rev-vdW-DF2 single point on a slab in our DFT code, with a search for lower electronic states, 3 runs (64 to 67 atoms): 21 to 254 s each on 16 vCPUs (AMD EPYC).", "r²SCAN+rVV10 single point on a slab in our DFT code, with a search for lower electronic states, 2 runs (64 to 67 atoms): 103 to 176 s each on 16 vCPUs (AMD EPYC).", "optB88-vdW single point on a slab in our DFT code, with a search for lower electronic states, 2 runs (64 to 67 atoms): 37 to 43 s each on 16 vCPUs (AMD EPYC).", "RPBE single point on a slab in our DFT code, with a search for lower electronic states, 2 runs (64 to 67 atoms): 26 to 38 s each on 16 vCPUs (AMD EPYC).", "searches for saddles and their ends with a learned potential, and not DFT (67 atoms): 14 s on one shared H100.", "rev-vdW-DF2 force constants of an adsorbate by finite differences in our DFT code (67 atoms): 200 s on 16 vCPUs (AMD EPYC)."]}